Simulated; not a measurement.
{"formula": "NiPd2AuAl4", "space_group": "R-3m", "property": "orbital make-up of the electronic states", "method": {"name": "r²SCAN, with Löwdin's projections of the states", "program": "our DFT code", "known_error": "In our tests on 61 crystals, our DFT code and VASP agreed within 0.05 eV on a centre and 1 point on a share nine times in ten, but another choice of orbitals often changes a share by 10 to 60% of itself, and typically moves a centre by 0.1 eV, or by 0.3 for an early metal's d and 0.7 for a metal's p."}, "notes": ["Our DFT code projects the states on free atoms' orbitals, made orthogonal by Löwdin's method, and our own script averages over energy, so counts and shares are approximate.", "A shell's centre is the mean energy of the middle 80% of its filled states, over all its element's atoms, and its marks are the means around their 10% and 90% points. Its count includes its share of the bonds, so a formally empty shell has one too.", "Energies are from the Fermi level, and states are counted down to −12 eV, or −17 for Al 3p. A shell may have gaps between its marks, so its centre is a mean and needn't be a level. Weight in a distant band can pull a mark far out, and the centre too.", "Densities of states are of both spins, and are converged to about 5%, except beside narrow peaks and in dips. Those at the Fermi level are averaged over about 0.1 eV, so beside a steep edge they take in its tail.", "The rest of the states lies in shells that aren't named, such as most elements' outer s, or in no orbital, as between the atoms. Most metals' empty p shells aren't projected on, so their neighbours' counts and shares take in part of that weight.", "These states are calculated without spin–orbit coupling, which would split Au 5d."], "values": {"filled_shells": {"Ni 3d": {"electrons_per_atom": 9.0, "centre_eV": -2.12, "lower_mark_eV": -3.7, "upper_mark_eV": -1.0}, "Pd 4d": {"electrons_per_atom": 9.4, "centre_eV": -4.26, "lower_mark_eV": -6.3, "upper_mark_eV": -2.2}, "Au 5d": {"electrons_per_atom": 9.6, "centre_eV": -6.24, "lower_mark_eV": -7.7, "upper_mark_eV": -4.0}, "Al 3p": {"electrons_per_atom": 2.3, "centre_eV": -4.58, "lower_mark_eV": -8.6, "upper_mark_eV": -0.9}}, "states_at_the_fermi_level_per_eV_per_atom": 0.27, "mean_states_per_eV_per_atom_in_ranges_from_the_fermi_level": {"−1.5 to 0 eV": 0.46, "−0.3 to 0 eV": 0.31, "0 to 0.3 eV": 0.26, "0 to 1.5 eV": 0.2}, "shares_at_the_fermi_level_percent": {"Al 3p": 44, "Ni 3d": 18, "Pd 4d": 15, "Au 5d": 3, "the rest": 20}, "states_at_the_fermi_level_per_eV_per_atom_of_its_element": {"Ni 3d": 0.4, "Pd 4d": 0.16, "Au 5d": 0.065, "Al 3p": 0.24}}, "structure": {"cell": {"a": 4.282, "c": 21.283}, "sites": [["Ni", "3a", 0, 0, 0], ["Pd", "6c", 0, 0, 0.2527], ["Au", "3b", 0, 0, 0.5], ["Al", "6c", 0, 0, 0.1183], ["Al", "6c", 0, 0, 0.3708]], "relaxed_in": "r²SCAN", "starting_structure": "a calculated one from the Alexandria database"}, "ground_state": {"method": "r²SCAN", "program": "our DFT code", "energy_above_hull_meV_per_atom": 74, "magnetic_order": "none"}, "notes_on_the_results": {"notes": ["Within 1.5 eV of the Fermi level the density of states, per eV and atom and averaged over about 0.1 eV, is highest (0.79) at −1.20 eV. It stays above half of that from −1.53 to −0.88 eV, which reaches beyond those 1.5 eV. Within 1.5 eV of the Fermi level it is lowest (0.16) at +1.25 eV."]}, "run_times": {"this_property": ["Our DFT code, r²SCAN single point with density of states (8 atoms, 10×10×10 k-mesh, 18×18×18 k-mesh for the density of states): 21 s on 16 vCPUs (AMD EPYC)."]}}